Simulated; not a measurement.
{"formula": "SrCaGa2Si2", "space_group": "P6_3/mmc", "property": "electric field gradients and quadrupole couplings", "method": {"name": "r²SCAN", "program": "dft", "known_error": "In our tests on 74 crystals, 83 quadrupole couplings of various elements lay typically 10% from the measured ones, and within 25% four times in five, though small ones can be far off."}, "notes": ["The gradients are for atoms at rest. Vzz is the tensor's principal value of largest size. A coupling is the size of eQVzz/h, for the isotope's tabulated quadrupole moment Q (Stone, IAEA, INDC(NDS)-0833, 2021)."], "caution": "Some of these results are doubtful; see the notes after them.", "structure": {"cell": {"a": 4.138, "c": 18.377}, "sites": [["Sr", "2b", 0, 0, 0.25], ["Ca", "2a", 0, 0, 0], ["Ga", "4f", "1/3", "2/3", 0.1272], ["Si", "4f", "1/3", "2/3", 0.6136]], "relaxed_in": "r²SCAN", "starting_structure": "a calculated one from the Open Quantum Materials Database"}, "values": {"sites": {"Sr": {"Vzz_1e21_V_per_m2": 1.47, "asymmetry": 0.0, "isotope": "87Sr", "quadrupole_coupling_size_MHz": 10.9, "highest_NQR_line_MHz": 1.81}, "Ca": {"Vzz_1e21_V_per_m2": 0.74, "asymmetry": 0.0, "isotope": "43Ca", "quadrupole_coupling_size_MHz": 0.727, "highest_NQR_line_MHz": 0.156}, "Ga": {"Vzz_1e21_V_per_m2": 1.49, "asymmetry": 0.0, "Vzz_axis": "along c", "isotope": "69Ga", "quadrupole_coupling_size_MHz": 6.16, "highest_NQR_line_MHz": 3.08}, "Si": {"Vzz_1e21_V_per_m2": -0.92, "asymmetry": 0.0}}}, "ground_state": {"method": "r²SCAN", "program": "dft", "energy_above_hull_meV_per_atom": 7, "magnetic_order": "none"}, "notes_on_the_results": {"notes": ["At Ga, a coarser mesh of k-points changes the gradient by 14%.", "By Löwdin's projections, Ga's p orbital along the axis of Vzz holds 0.91 electrons, and the two across it 0.75 each on average. These counts move charge from anions to cations, so they compare only between sites with like neighbours, and to about 0.03 electron. In our tests an imbalance of under 0.2 electron followed the gradient poorly.", "At Sr, Ca and Si, a coarser mesh of k-points may change the gradient by up to a quarter, or by 0.04 × 10²¹ V/m² where it is small."]}, "run_times": {"this_property": ["r²SCAN single point with electric field gradients (12 atoms, 900 k-points): 8 s on 16 vCPUs (AMD EPYC).", "r²SCAN single point with electric field gradients (12 atoms, 432 k-points): 16 s on 4 vCPUs (AMD EPYC).", "r²SCAN single point (12 atoms, 432 k-points): 21 s on 4 vCPUs (AMD EPYC).", "Together these used 4.6 vCPU-minutes."]}}